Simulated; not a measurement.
{"formula": "Hf3Ru", "space_group": "Immm", "property": "orbital make-up of the electronic states", "method": {"name": "r²SCAN, with Löwdin's projections of the states", "program": "our DFT code", "known_error": "In our tests on 61 crystals, our DFT code and VASP agreed within 0.05 eV on a centre and 1 point on a share nine times in ten, but another choice of orbitals often changes a share by 10 to 60% of itself, and typically moves a centre by 0.1 eV, or by 0.3 for an early metal's d and 0.7 for a metal's p."}, "notes": ["Our DFT code projects the states on free atoms' orbitals, made orthogonal by Löwdin's method, and our own script averages over energy, so counts and shares are approximate.", "A shell's centre is the mean energy of the middle 80% of its filled states, over all its element's atoms, and its marks are the means around their 10% and 90% points. Its count includes its share of the bonds, so a formally empty shell has one too.", "Energies are from the Fermi level, and states are counted down to −12 eV, or −17 for Hf 5d. A shell may have gaps between its marks, so its centre is a mean and needn't be a level. Weight in a distant band can pull a mark far out, and the centre too.", "Densities of states are of both spins, and are converged to about 5%, except beside narrow peaks and in dips. Those at the Fermi level are averaged over about 0.1 eV, so beside a steep edge they take in its tail.", "The rest of the states lies in shells that aren't named, such as most elements' outer s, or in no orbital, as between the atoms. Most metals' empty p shells aren't projected on, so their neighbours' counts and shares take in part of that weight.", "These states are calculated without spin–orbit coupling, which would split Hf 5d."], "values": {"filled_shells": {"Hf 5d": {"electrons_per_atom": 3.0, "centre_eV": -2.12, "lower_mark_eV": -4.1, "upper_mark_eV": -0.4}, "Ru 4d": {"electrons_per_atom": 7.3, "centre_eV": -2.81, "lower_mark_eV": -4.1, "upper_mark_eV": -1.6}}, "states_at_the_fermi_level_per_eV_per_atom": 0.82, "mean_states_per_eV_per_atom_in_ranges_from_the_fermi_level": {"−1.5 to 0 eV": 0.73, "−0.3 to 0 eV": 0.73, "0 to 0.3 eV": 0.78, "0 to 1.5 eV": 0.97}, "shares_at_the_fermi_level_percent": {"Hf 5d": 79, "Ru 4d": 8, "the rest": 13}, "states_at_the_fermi_level_per_eV_per_atom_of_its_element": {"Hf 5d": 0.87, "Ru 4d": 0.27}}, "structure": {"cell": {"a": 3.292, "b": 4.83, "c": 9.783}, "sites": [["Hf", "2a", 0, 0, 0], ["Hf", "4j", 0.5, 0, 0.2792], ["Ru", "2c", 0.5, 0.5, 0]], "relaxed_in": "r²SCAN", "starting_structure": "a calculated one from the Alexandria database"}, "ground_state": {"method": "r²SCAN", "program": "our DFT code", "energy_above_hull_meV_per_atom": 61, "magnetic_order": "none"}, "notes_on_the_results": {"notes": ["Within 1.5 eV of the Fermi level the density of states, per eV and atom and averaged over about 0.1 eV, is highest (1.47) at +1.25 eV. Within 1.5 eV of the Fermi level it is lowest (0.56) at −0.50 eV."]}, "run_times": {"this_property": ["Our DFT code, r²SCAN single point with density of states (4 atoms, 11×11×11 k-mesh, 21×21×21 k-mesh for the density of states): 27 s on 16 vCPUs (AMD EPYC)."]}}